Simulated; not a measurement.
{"formula": "C5H4N2O4Zn", "space_group": "P2_1/c", "property": "one free layer's structure and bands, and the energy to peel it off the crystal", "method": {"name": "r²SCAN+rVV10, with HSE06 for the gap that is marked so", "program": "dft", "known_error": "In our tests its exfoliation energies lay within the wide scatter of measurements for three crystals and 35% under the one measurement for a fourth, the gaps of 11 monolayers were on average a fifth narrower than tunnelling spectra give on a substrate (which itself narrows them), and the ionisation energies of three dichalcogenides were within 0.15 eV of the usual values on a substrate, so that with the narrow gaps their affinities came out 0.4 to 0.6 eV too large, while wide-gap BN's ionisation energy was 1.5 eV too small. Those tests were all without HSE06."}, "notes": ["The layers touch through hydrogen atoms and may be held by hydrogen bonds, which hold none of the crystals in our tests.", "The layer's values leave out spin–orbit coupling.", "The shortest contact between the crystal's layers is O–H.", "The layer was relaxed with about 14 Å of vacuum between its images, keeping its symmetry, and wasn't tested for distortions or unstable vibrations. Its cell is converged to about 0.3% by its stress, with any steps made between relaxations in fixed cells.", "The space group and the ground state are the bulk crystal's, as are the sizes of the errors in the later notes, though their warnings about the method hold for the layer too.", "The remaining notes are on the crystal's structure and ground state.", "The gap in r²SCAN+rVV10 is typically 20 to 30% too narrow, by our tests."], "caution": "Some of these results are doubtful; see the notes after them.", "values": {"exfoliation_energy_meV_per_Å2": 45.9, "exfoliation_energy_meV_per_atom": 54, "exfoliation_energy_without_relaxing_the_layer_meV_per_Å2": 62.6, "layer_band_gap_eV": 3.53, "layer_gap_is_direct": true, "layer_valence_top_at": "Γ", "layer_conduction_bottom_at": "Γ", "layer_band_gap_hse06_eV": 4.86, "layer_ionisation_energy_eV": 5.45, "layer_electron_affinity_eV": 1.92, "layer_magnetic_order": "none", "layer_thickness_between_outermost_nuclei_Å": 7.38, "layer_strain_when_freed_percent": {"least": 0.0, "greatest": 0.5}, "layer_spacing_in_the_crystal_Å": 8.35, "shortest_contact_between_layers_Å": 1.76}, "structure": {"free_layer": {"layer_group_in_its_standard_setting": "p2_1/b11", "cell": {"a": 8.096, "b": 9.348, "gamma": 90.0}, "columns": ["element", "x", "y", "height_Å"], "atoms": [["Zn", 0.3553, 0.263, -0.792], ["Zn", 0.8553, 0.237, -0.792], ["Zn", 0.1447, 0.763, 0.792], ["Zn", 0.6447, 0.737, 0.792], ["C", 0.0146, 0.5526, -3.223], ["C", 0.5146, 0.9474, -3.223], ["C", 0.0354, 0.3178, -3.195], ["C", 0.5354, 0.1822, -3.195], ["C", 0.3705, 0.0062, -2.777], ["C", 0.8705, 0.4938, -2.777], ["C", 0.0097, 0.977, -0.745], ["C", 0.5097, 0.523, -0.745], ["C", 0.0909, 0.4808, -0.179], ["C", 0.5909, 0.0192, -0.179], ["C", 0.4091, 0.9808, 0.179], ["C", 0.9091, 0.5192, 0.179], ["C", 0.4903, 0.477, 0.745], ["C", 0.9903, 0.023, 0.745], ["C", 0.1295, 0.5062, 2.777], ["C", 0.6295, 0.9938, 2.777], ["C", 0.4646, 0.8178, 3.195], ["C", 0.9646, 0.6822, 3.195], ["C", 0.4854, 0.0526, 3.223], ["C", 0.9854, 0.4474, 3.223], ["O", 0.4641, 0.4347, -1.627], ["O", 0.9641, 0.0653, -1.627], ["O", 0.0709, 0.8572, -0.981], ["O", 0.5709, 0.6428, -0.981], ["O", 0.1168, 0.3538, -0.544], ["O", 0.6168, 0.1462, -0.544], ["O", 0.1979, 0.577, -0.079], ["O", 0.6979, 0.923, -0.079], ["O", 0.3021, 0.077, 0.079], ["O", 0.8021, 0.423, 0.079], ["O", 0.3832, 0.8538, 0.544], ["O", 0.8832, 0.6462, 0.544], ["O", 0.4291, 0.3572, 0.981], ["O", 0.9291, 0.1428, 0.981], ["O", 0.0359, 0.9347, 1.627], ["O", 0.5359, 0.5653, 1.627], ["N", 0.1169, 0.439, -3.497], ["N", 0.6169, 0.061, -3.497], ["N", 0.385, 0.1537, -2.745], ["N", 0.885, 0.3463, -2.745], ["N", 0.115, 0.6537, 2.745], ["N", 0.615, 0.8463, 2.745], ["N", 0.3831, 0.939, 3.497], ["N", 0.8831, 0.561, 3.497], ["H", 0.239, 0.4442, -3.692], ["H", 0.739, 0.0558, -3.692], ["H", 0.0537, 0.6622, -3.322], ["H", 0.5537, 0.8378, -3.322], ["H", 0.0916, 0.2136, -3.239], ["H", 0.5916, 0.2864, -3.239], ["H", 0.2599, 0.9524, -2.442], ["H", 0.7599, 0.5476, -2.442], ["H", 0.2401, 0.4524, 2.442], ["H", 0.7401, 0.0476, 2.442], ["H", 0.4084, 0.7136, 3.239], ["H", 0.9084, 0.7864, 3.239], ["H", 0.4463, 0.1622, 3.322], ["H", 0.9463, 0.3378, 3.322], ["H", 0.261, 0.9442, 3.692], ["H", 0.761, 0.5558, 3.692]], "relaxed_in": "r²SCAN+rVV10"}, "bulk_crystal": {"cell": {"a": 8.361, "b": 9.301, "c": 8.092, "beta": 93.36}, "sites": [["Zn", "4e", 0.123, 0.2411, 0.3766], ["C", "4e", 0.0233, 0.0185, 0.0925], ["C", "4e", 0.0856, 0.53, 0.0151], ["C", "4e", 0.4087, 0.0642, 0.8044], ["C", "4e", 0.4278, 0.5688, 0.6845], ["C", "4e", 0.4766, 0.2311, 0.4148], ["O", "4e", 0.0066, 0.0748, 0.802], ["O", "4e", 0.0883, 0.1386, 0.1214], ["O", "4e", 0.0977, 0.655, 0.0744], ["O", "4e", 0.2, 0.0485, 0.4805], ["N", "4e", 0.35, 0.3095, 0.3655], ["N", "4e", 0.3876, 0.699, 0.6141], ["H", "4e", 0.2751, 0.7432, 0.5941], ["H", "4e", 0.3297, 0.5192, 0.2564], ["H", "4e", 0.3386, 0.493, 0.7193], ["H", "4e", 0.4725, 0.1264, 0.4711]], "relaxed_in": "r²SCAN+rVV10", "starting_structure": "a measured one from the Crystallography Open Database"}}, "ground_state": {"method": "r²SCAN+rVV10", "program": "dft", "energy_above_hull_meV_per_atom": 146, "magnetic_order": "none"}, "notes_on_the_results": {"notes": ["The layer changes its shape when it's freed, with atoms moving by up to 4.2 Å.", "Where the edges lie is less sure than the gap, since other valleys may come close.", "In HSE06, by the DFT code, at the same positions and without spin–orbit coupling, the layer's gap is 4.86 eV, direct or nearly so. The crystal's gap in HSE06 is 4.22 eV."]}, "run_times": {"this_property": ["r²SCAN+rVV10 single point, 5 runs (64 atoms): from 12 s (36 k-points) to 26 s (9 k-points, cell with vacuum) on 16 vCPUs (AMD EPYC), summing to 95 s.", "r²SCAN+rVV10 relaxation in a fixed cell, 4 runs (64 atoms, 9 k-points, cell with vacuum): from 40 s (10 steps) to 71 s (19 steps) on 16 vCPUs (AMD EPYC), summing to 3.7 min.", "r²SCAN+rVV10 single point with band energies, 2 runs (64 atoms, 9 k-points, cell with vacuum): 25 s (bands at 10 k-points) and 39 s (bands at 25 k-points) on 16 vCPUs (AMD EPYC).", "HSE06 single point with band energies (64 atoms, 4 k-points, bands at 1 k-point, cell with vacuum): 55 s on 32 vCPUs (AMD EPYC).", "HSE06 single point with band energies (64 atoms, 8 k-points, bands at 1 k-point): 25 s on 16 vCPUs (AMD EPYC).", "Together these used 2.3 vCPU-hours."]}}